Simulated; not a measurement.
{"formula": "CaNi4O8", "space_group": "R-3m", "property": "surface energy and band edges", "of": {"face": "(1 0 -1 1)", "terminations": ["O, with O at 0.09 Å and CaNi2 at 1.05 Å beneath it as cut", "2 O, with 2 Ni at 1.12 Å beneath it as cut"]}, "method": {"name": "r²SCAN+U (U = 2.4 eV on Ni) on a slab", "program": "dft"}, "notes": ["The cut parts a slightly buckled plane of atoms, and a face that ends in the whole plane can have very different values.", "The cut breaks 12.1 Ni–O (1.87 to 2.01 Å) and 6.1 Ca–O (2.36 Å) bonds per nm², for the two new faces together.", "The slab's two sides differ, so its energy and stress are their means, and any pair of numbers is in the order of the terminations.", "With a U, the d or f electrons at a face may have several states, and no other was sought.", "The slab is bare and stoichiometric. A learned potential (PET-OMat) chose its cut and starting positions, from which r²SCAN+U relaxed it, with its middle held.", "The remaining notes are on the crystal's structure and ground state.", "In our tests on oxides of divalent Mn or Ni, the gap in r²SCAN with a U was mostly too narrow, by up to 1.8 eV.", "r²SCAN+U can choose the wrong magnetic order, or give one to a crystal that really has none."], "caution": "Some of these results are doubtful; see the notes after them.", "values": {"mean_surface_energy_J_per_m2": null, "ionisation_energy_eV": null, "electron_affinity_eV": null}, "structure": {"cell": {"a": 5.662, "c": 16.746}, "sites": [["Ca", "3a", 0, 0, 0], ["Ni", "3b", 0, 0, 0.5], ["Ni", "9d", 0.5, 0, 0.5], ["O", "6c", 0, 0, 0.2233], ["O", "18h", 0.1557, 0.8443, 0.1073]], "relaxed_in": "r²SCAN+U (U = 2.4 eV on Ni)", "starting_structure": "a calculated one from the Materials Project", "slab": {"atoms": 78, "thickness_A": 28.2, "surface_cell": {"a": 5.66, "b": 6.47, "gamma": 64.0}}}, "ground_state": {"method": "r²SCAN+U", "program": "dft", "energy_above_hull_meV_per_atom": 24, "magnetic_order": "antiferromagnetic"}, "notes_on_the_results": {"notes": ["The slab, or the cell that it's set against, may not have kept the crystal's state of spins and orbitals, since the slab has under a quarter of that cell's gap. So its figures are unreliable, and none is given as a value."], "on_the_method": {"known_error": "None applies, since it gives no value."}}, "run_times": {"this_property": ["The learned potential PET-OMat, first guess at the structure, which DFT may not use (26 atoms): 13 s on 4 vCPUs (Intel Xeon).", "The learned potential PET-OMat, screening and relaxations of candidate slabs, 4 runs: from 49 s (at most 96 atoms, 1 face) to 5.8 min (at most 200 atoms, 6 faces) on 16 vCPUs, summing to 10 min.", "r²SCAN+U single point, with its SCF unconverged, 4 runs (spin-polarised, cell with vacuum): from 45 min to 1.9 h (both of those: 78 atoms, 60 k-points) on 32 vCPUs (AMD EPYC), summing to 5.2 h.", "r²SCAN+U single point, with its SCF unconverged, 2 runs (78 atoms, spin-polarised, cell with vacuum): 19 min (15 k-points) and 72 min (25 k-points) on 16 vCPUs (AMD EPYC).", "r²SCAN+U single point, out of memory, 3 runs (spin-polarised, cell with vacuum): from 22 s (130 atoms, 15 k-points) to 22 s (78 atoms, 100 k-points) on 32 vCPUs (AMD EPYC), summing to 66 s.", "r²SCAN+U single point, 8 runs (spin-polarised): from 2.1 min (26 atoms, 720 k-points) to 3.4 h (78 atoms, 25 k-points, cell with vacuum) on 32 vCPUs (AMD EPYC), summing to 10 h.", "r²SCAN+U single point, 10 runs (spin-polarised): from 37 s (26 atoms, 100 k-points) to 37 min (52 atoms, 100 k-points, cell with vacuum) on 16 vCPUs, summing to 98 min.", "r²SCAN+U relaxation in a fixed cell, 5 runs (spin-polarised, cell with vacuum): from 13 min (52 atoms, 12 k-points, 8 steps) to 36 min (52 atoms, 28 k-points, 6 steps) on 16 vCPUs (AMD EPYC), summing to 2.0 h.", "r²SCAN+U relaxation in a fixed cell, 3 runs (spin-polarised, cell with vacuum): from 18 min (78 atoms, 28 k-points, 4 steps) to 91 min (78 atoms, 49 k-points, 7 steps) on 32 vCPUs (AMD EPYC), summing to 2.4 h.", "r²SCAN+U single point with band energies (130 atoms, 15 k-points, bands at 17 k-points, spin-polarised, cell with vacuum): 83 min on 32 vCPUs (Intel Xeon).", "r²SCAN+U single point with band energies, 2 runs (26 atoms, bands at 1 k-point, spin-polarised): 24 s (64 k-points) and 30 s (30 k-points) on 16 vCPUs (AMD EPYC).", "HSE06 single point with band energies (26 atoms, 30 k-points, bands at 4 k-points, spin-polarised): 14 min on 16 vCPUs (Intel Xeon).", "HSE06 single point, with its SCF unconverged (78 atoms, 6 k-points, spin-polarised, cell with vacuum): 12 min on 32 vCPUs (AMD EPYC).", "HSE06 single point, with its SCF unconverged (52 atoms, 16 k-points, spin-polarised, cell with vacuum): 17 min on 16 vCPUs (Intel Xeon).", "HSE06 single point (78 atoms, 6 k-points, spin-polarised, cell with vacuum): 2.1 h on 32 vCPUs (AMD EPYC).", "HSE06 single point, unfinished, 2 runs (52 atoms, spin-polarised, cell with vacuum): 5.0 h (12 k-points) and 6.7 h (16 k-points) on 16 vCPUs (AMD EPYC).", "Together these used 969 vCPU-hours.", "These runs were for 4 cuts of its faces together."]}}